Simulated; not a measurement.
{"formula": "GdRuO4", "space_group": "C2/c", "property": "magnetic ground state among collinear orders", "method": {"name": "r²SCAN", "program": "dft", "known_error": "On compounds whose moments are Gd's in our tests, it told rightly whether a magnet has a net moment or is an antiferromagnet in 74 of 88, and gave a net moment to 14 of the 68 antiferromagnets. Its competing phases and elements may have used one too. Put on one zero, their energies agreed within 0.13 meV per atom in nine of ten, but about one magnetic run in fifty ended in another state."}, "notes": ["The moments are spins alone, and a site's is that within a sphere whose radius is about 0.4 of its atom's shortest bond. That holds only a third to three quarters of a 4d or 5d ion's spin.", "A label such as O1 counts that element's sites, in the structure's order."], "caution": "Some of these results are doubtful; see the notes after them.", "values": {"magnetic_order": "antiferromagnetic", "kind_of_order_is_decided_in_this_method": true, "net_moment_μB_per_formula_unit": 0.0, "site_moments_μB": {"Gd": [6.85, -6.85], "Ru": [1.4, -1.4], "O1": [0.24, -0.24], "O2": [0.12, -0.12, 0.07, -0.07]}, "list_of_orders": [{"order": "the ground state's order (spins opposed in half of the Ru–Ru pairs at 3.11 Å, none at 4.52 Å, 2/3 at 6.41 Å and none of the Gd–Ru pairs at 3.64 Å)", "energy_meV_per_magnetic_atom": -23}, {"order": "spins opposed in half of the Ru–Ru pairs at 3.11 Å, none at 4.52 Å, 2/3 at 6.41 Å and all of the Gd–Ru pairs at 3.64 Å", "energy_meV_per_magnetic_atom": -22}, {"order": "spins opposed in half of the Ru–Ru pairs at 3.11 Å, half at 4.52 Å, 5/6 at 6.41 Å and half of the Gd–Ru pairs at 3.64 Å", "energy_meV_per_magnetic_atom": -22}, {"order": "spins opposed in all of the Ru–Ru pairs at 3.11 Å, half at 4.52 Å, half at 6.41 Å and half of the Gd–Ru pairs at 3.64 Å", "energy_meV_per_magnetic_atom": -16.9}, {"order": "Gd opposed to Ru (spins opposed in none of the Ru–Ru pairs at 3.11 Å, none at 4.52 Å, none at 6.41 Å and all of the Gd–Ru pairs at 3.64 Å)", "energy_meV_per_magnetic_atom": -5.7}, {"order": "parallel spins", "energy_meV_per_magnetic_atom": 0}]}, "structure": {"cell": {"a": 6.791, "b": 10.847, "c": 5.009, "beta": 127.02}, "sites": [["Gd", "4e", 0, 0.1361, 0.25], ["Ru", "4e", 0, 0.5835, 0.25], ["O", "8f", 0.146, 0.2976, 0.6566], ["O", "8f", 0.2325, 0.4611, 0.2269]], "relaxed_in": "r²SCAN", "starting_structure": "a calculated one from the Open Quantum Materials Database"}, "ground_state": {"method": "r²SCAN", "program": "dft", "energy_above_hull_meV_per_atom": 51}, "notes_on_the_results": {"notes": ["By their coarse meshes of k-points, the list's energies can be several meV off.", "The crystal lies 51 meV per atom above another structure of this formula, one built by analogy with a form of SmRuO₄, in space group P2_1/c.", "Ru spins are opposed in half of the Ru–Ru pairs at 3.09 Å. Gd spins are opposed in all of the Gd–Gd pairs at 3.70 Å and in half at 3.87 Å.", "This is the lowest state found from 22 collinear starts. The list's distances and energies, per Gd or Ru atom, are from rougher runs with fewer k-points, on the structure relaxed from parallel spins. With the two compared states relaxed and with the full k-points, this state lies 25 meV per Gd or Ru atom below parallel spins. The list leaves out further states, from −22 up.", "In its magnetic order, a distortion shifts atoms by up to 0.01 Å, which is averaged out in the structure that is given.", "Without a U, the gap in r²SCAN of a compound with moments on an open d shell can be several times too narrow.", "The ground state leaves out spin–orbit coupling, which is strong on Ru, and can change or remove the moments, and with them the order and any gap."]}}